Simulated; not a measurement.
{"formula": "GdGaO3", "space_group": "Pnma", "property": "relaxed structure and formation energy", "method": {"name": "r²SCAN", "program": "dft", "known_error": "On oxides and halides in our tests, it missed measured formation enthalpies by 0.07 eV per atom and volumes by 1% on average. Its competing phases and elements may have used one too. Put on one zero, their energies agreed within 0.13 meV per atom in nine of ten, but about one magnetic run in fifty ended in another state."}, "notes": ["A learned potential took the relaxation's first steps, and DFT finished it. No distortion of lower symmetry was looked for, except any that an order of spins or orbitals brings, so the crystal may be unstable against one.", "The hull is built from a list of measured and predicted phases of these elements, in the same method. Most of those were relaxed by a learned potential and then loosely by DFT, which in a few left the potential's cell as it was.", "A label such as O1 counts that element's sites, in the structure's order.", "The gap in r²SCAN is typically 20 to 30% too narrow, by our tests.", "r²SCAN can choose the wrong magnetic order, or give one to a crystal that really has none."], "structure": {"cell": {"a": 5.539, "b": 7.614, "c": 5.322}, "sites": [["Gd", "4c", 0.0603, 0.25, 0.4847], ["Ga", "4a", 0, 0, 0], ["O", "4c", 0.4716, 0.25, 0.5964], ["O", "8d", 0.2009, 0.5502, 0.7003]], "relaxed_in": "r²SCAN", "before_relaxation": {"source": "a calculated one from the Materials Project", "space_group": "Pnma", "cell": {"a": 5.62, "b": 7.703, "c": 5.373}, "sites": [["Gd", "4c", 0.0631, 0.25, 0.4831], ["Ga", "4a", 0, 0, 0], ["O", "4c", 0.4677, 0.25, 0.602], ["O", "8d", 0.199, 0.5529, 0.6987]]}}, "values": {"formation_energy_eV_per_atom": -2.938, "energy_above_hull_meV_per_atom": 24, "cohesive_energy_eV_per_atom": 6.02, "band_gap_eV": 4.65, "gap_is_direct": false, "least_direct_gap_eV": 4.7, "density_g_per_cm3": 8.14, "volume_Å3_per_atom": 11.22, "magnetic_order": "antiferromagnetic", "kind_of_order_is_decided_in_this_method": true, "net_moment_μB_per_formula_unit": 0.0, "dimensions_of_bonding": 3, "is_polar": false, "nearest_neighbours_Å": {"Ga–O": 1.98, "Gd–O": 2.28}, "neighbours": {"Gd": "8 O at 2.28 to 2.67 Å [1 more O at 3.13 Å]", "Ga": "6 O (4 at 1.98 and 2 at 2.01 Å) [GaO₆ octahedron]", "O1": "2 Ga at 1.98 Å (149° apart) and 2 Gd at 2.28 and 2.35 Å", "O2": "2 Ga at 1.98 and 2.01 Å (149° apart) and 3 Gd (1 at 2.32, 1 at 2.52 and 1 at 2.67 Å)"}, "shortest_distances_of_other_pairs_Å": {"Gd–Ga": 3.09, "Gd–Gd": 3.73, "Ga–Ga": 3.81}, "lowest_mixture_of_other_formulas": [{"formula": "Gd3Ga5O12", "space_group": "Ia-3d", "share_of_atoms": 0.667, "formation_energy_eV_per_atom": -2.769, "structure_is_from": "the Materials Project"}, {"formula": "Gd3GaO6", "space_group": "Cmc2_1", "share_of_atoms": 0.333, "formation_energy_eV_per_atom": -3.349, "structure_is_from": "the Materials Project"}], "energy_above_that_mixture_meV_per_atom": 24}, "notes_on_the_results": {"notes": ["Through its 8 O, Gd shares faces with 2 Ga, edges with 4 Gd and 4 Ga, and corners with 6 Gd and 2 Ga. Through its 6 O, Ga shares faces with 2 Gd, edges with 4 Gd, and corners with 2 Gd and 6 Ga (Ga–O–Ga 149°).", "The formation energy is relative to ferromagnetic hcp Gd, α-Ga and O₂ molecules.", "Learned potentials relaxed some other structures of this formula and put them higher, and DFT didn't calculate them, so one may still be lower. The nearest is in space group P6_3cm, and is estimated to lie about 35 meV per atom higher.", "The relaxed crystal is itself among the listed phases, one from the Materials Project, and the Materials Project or the COD lists a sample in its space group.", "The band gap is indirect, from the zone-boundary point k = (0.5, 0, 0.5) to Γ. The least direct gap lies at Γ. Here k is in the reciprocal axes of the conventional cell."]}, "run_times": {"relaxation_and_ground_state": ["r²SCAN single point, 15 runs (spin-polarised): from 9 s (20 atoms, 36 k-points, light settings) to 2.1 min (20 atoms, 200 k-points) on 4 vCPUs, summing to 7.1 min.", "r²SCAN single point, 7 runs (40 atoms, spin-polarised, light settings): from 11 s (3×3×3 k-mesh) to 15 s (24 k-points) on 16 vCPUs (AMD EPYC), summing to 88 s.", "r²SCAN single point (40 atoms, 18 k-points, spin-polarised, light settings): 3 s on one H100 GPU.", "r²SCAN relaxation (20 atoms, 36 k-points, spin-polarised, 5 steps): 40 s on 4 vCPUs (Intel Xeon Platinum 8488C).", "r²SCAN single point with band energies (20 atoms, 200 k-points, bands at 73 k-points, spin-polarised): 4 s on one H100 GPU.", "r²SCAN single point with band energies (20 atoms, 200 k-points, bands at 15 k-points, spin-polarised): 54 s on 4 vCPUs (AMD EPYC 9R45).", "Together these used 58 vCPU-minutes and 7 s of an H100."]}}